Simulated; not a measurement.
{"formula": "Ag2P2O5F2", "space_group": "C2/c", "property": "relaxed structure and formation energy", "method": {"name": "r²SCAN+rVV10", "program": "dft", "known_error": "On layered crystals in our tests, it missed measured formation enthalpies by 0.08 eV per atom and volumes by 1.9% on average. Its competing phases and elements may have used any of our builds. Put on one zero, their energies agreed within 0.13 meV per atom in nine of ten, but about one magnetic run in fifty ended in another state."}, "notes": ["A learned potential took the relaxation's first steps, and DFT finished it. No distortion of lower symmetry was looked for, except any that an order of spins or orbitals brings, so the crystal may be unstable against one.", "The hull is built from a list of measured and predicted phases of these elements, in the same method. Most of those were relaxed by a learned potential and then loosely by DFT, which in a few left the potential's cell as it was.", "In our tests the cohesive energies of 22 transition metals missed by 0.4 eV per atom on average, and a compound carries its elements' errors in proportion.", "A label such as O1 counts that element's sites, in the structure's order.", "The formation energy is relative to fcc Ag, black P (measured enthalpies usually start from red P or else from white P, which lies higher), O₂ molecules and F₂ molecules.", "Our list of phases has no other structure of this formula, so none was compared.", "r²SCAN+rVV10 puts Cu's and Ag's filled d levels too high, so such a compound's gap is typically 0.8 to 1.5 eV too narrow, and can close."], "structure": {"cell": {"a": 11.863, "b": 7.425, "c": 6.522, "beta": 90.94}, "sites": [["Ag", "8f", 0.1389, 0.1289, 0.3741], ["P", "8f", 0.1043, 0.2924, 0.8688], ["O", "4e", 0, 0.6158, 0.25], ["O", "8f", 0.0628, 0.177, 0.0388], ["O", "8f", 0.1864, 0.2136, 0.7233], ["F", "8f", 0.1559, 0.4684, 0.9595]], "relaxed_in": "r²SCAN+rVV10", "before_relaxation": {"source": "a guess, made by putting other elements into another crystal's structure, and relaxing or resizing it with learned potentials", "space_group": "C2/c", "cell": {"a": 12.11, "b": 7.671, "c": 6.536, "beta": 90.37}, "sites": [["Ag", "8f", 0.134, 0.1419, 0.3653], ["P", "8f", 0.1047, 0.2844, 0.8581], ["O", "4e", 0, 0.6259, 0.25], ["O", "8f", 0.0681, 0.1697, 0.0292], ["O", "8f", 0.1817, 0.2116, 0.7034], ["F", "8f", 0.157, 0.4532, 0.9488]]}}, "values": {"formation_energy_eV_per_atom": -1.918, "energy_above_hull_meV_per_atom": 2, "cohesive_energy_eV_per_atom": 4.59, "band_gap_eV": 2.47, "gap_is_direct": true, "least_direct_gap_eV": 2.47, "density_g_per_cm3": 4.58, "volume_Å3_per_atom": 13.06, "magnetic_order": "none", "dimensions_of_bonding": 3, "is_polar": false, "nearest_neighbours_Å": {"P–O": 1.49, "P–F": 1.56, "Ag–O": 2.38}, "neighbours": {"Ag": "6 O at 2.38 to 2.79 Å and 1 F at 2.90 Å [1 more F at 3.05 Å]", "P": "3 O (2 at 1.49 and 1 at 1.60 Å) and 1 F at 1.56 Å", "O1": "2 P at 1.60 Å (130° apart)", "O2": "1 P at 1.49 Å and 3 Ag (1 at 2.38, 1 at 2.49 and 1 at 2.68 Å)", "O3": "1 P at 1.49 Å and 3 Ag (1 at 2.42, 1 at 2.47 and 1 at 2.79 Å)", "F": "1 P at 1.56 Å and 1 Ag at 2.90 Å (P–F–Ag 144°)"}, "shortest_distances_of_other_pairs_Å": {"Ag–P": 3.16, "Ag–Ag": 3.57}, "lowest_mixture_of_other_formulas": [{"formula": "AgPO2F2", "space_group": "C2/c", "share_of_atoms": 0.545, "formation_energy_eV_per_atom": -2.075, "structure_is_from": "the Materials Project"}, {"formula": "AgPO3", "space_group": "P2_1/c", "share_of_atoms": 0.455, "formation_energy_eV_per_atom": -1.734, "structure_is_from": "the Materials Project"}], "energy_above_that_mixture_meV_per_atom": 2}, "notes_on_the_results": {"notes": ["Through its 6 O and 1 F, Ag shares edges with 5 Ag and 1 P, and corners with 2 Ag and 5 P. Through its 3 O and 1 F, P shares an edge with 1 Ag, and corners with 5 Ag and 1 P (P–O–P 130°).", "No moments survive from a start with parallel spins.", "The band gap is direct, at Γ."]}, "run_times": {"relaxation_and_ground_state": ["The learned potential PET-MAD, first guess at the structure, which DFT may not use (22 atoms): 14 s on 4 vCPUs (AMD EPYC).", "r²SCAN+rVV10 single point (22 atoms, 30 k-points, spin-polarised): 8 s on 16 vCPUs (AMD EPYC).", "r²SCAN+rVV10 relaxation, 2 runs (22 atoms): 11 s (144 k-points, 2 steps) and 18 s (30 k-points, 11 steps) on 16 vCPUs (AMD EPYC).", "r²SCAN+rVV10 single point with band energies (22 atoms, 30 k-points, bands at 77 k-points): 9 s on 16 vCPUs (AMD EPYC).", "r²SCAN+rVV10 single point with band energies (22 atoms, 30 k-points, bands at 5 k-points): 11 s on 4 vCPUs (AMD EPYC).", "Together these used 14 vCPU-minutes."]}}